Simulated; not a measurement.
{"formula": "NaMnF3", "space_group": "Pnma", "property": "the elastic constants, and the bulk, shear and Young's moduli", "method": {"name": "small strains, starting from the crystal as relaxed in r²SCAN+D4", "program": "our DFT code", "run_in": "r²SCAN+D4", "as_run": ["Our DFT code strained the relaxed crystal, in r²SCAN+D4."], "in_general": "The cell is strained slightly along each independent direction, its atoms are relaxed, and the elastic constants are read from the stresses, in the ground state's own method and magnetic order. The moduli are Hill's means for a dense polycrystal at 0 K. They say how a perfect crystal gives at first, and nothing of when it yields or breaks. Our DFT code, VASP or ABINIT gives the forces and stresses, and our own scripts fit the constants to them. Outside our DFT code they also relax the atoms, and they correct VASP's stress for its cutoff."}, "notes": ["Our DFT code strained the relaxed crystal, in r²SCAN+D4."], "values": {"bulk_modulus_in_GPa": 68, "shear_modulus_in_GPa": 28, "Young's_modulus_in_GPa": 75}, "structure": {"cell": {"a": 5.737, "b": 7.936, "c": 5.482}, "sites": [["Na", "4c", 0.0622, 0.25, 0.5189], ["Mn", "4a", 0, 0, 0], ["F", "4c", 0.4434, 0.25, 0.3756], ["F", "8d", 0.1954, 0.5656, 0.3097]], "relaxed_in": "r²SCAN+D4", "starting_structure": "a measured one from the Crystallography Open Database"}, "notes_on_the_results": {"notes": ["Elastic constants in GPa (atoms relaxed under strains of about 1%, x along a and y in the plane of a and b): C₁₁ = 128, C₁₂ = 45.4, C₁₃ = 56.7, C₂₂ = 108, C₂₃ = 41.3, C₃₃ = 96.1, C₄₄ = 21.6, C₅₅ = 32.5, C₆₆ = 28.0.", "A polycrystal, by Hill's mean: bulk modulus 68.0 GPa, shear modulus 28.5 GPa, Young's modulus 74.9 GPa, Poisson's ratio 0.32.", "A scan of these strained cells with the program dftd4 found no sharp step in D4."]}, "run_times": {"this_calculation": ["Our DFT code, r²SCAN+D4 relaxation in a fixed cell for the elastic constants, 7 runs (20 atoms, 72 k-points, spin-polarised): from 14 s (4 steps) to 30 s (3 steps) on 16 vCPUs, summing to 2.2 min.", "dftd4, D4 dispersion coefficients under strain (20 atoms): 1 s on 4 vCPUs (AMD EPYC).", "Together these used 36 vCPU-minutes."]}}